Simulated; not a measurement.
{"series": "Defects on O's site in BeO, at a charge of 0, as scatterers of heat", "what_changes": "the guest", "about": "These values are gathered from the members' own records, and the series may have further members that aren't given here. A pair of members is compared in the methods that have both. The methods disagree on it if two put it in opposite orders, each by more than any stated margin, and it's otherwise too close to tell if one is within that margin. Signs are counted likewise. A percentage is null where the mean size is within the margin. Agreement between methods doesn't show that they're right.", "quantities": [{"quantity": "the thermal resistivity that 1e20 defects per cm³ add at 300 K, in m K/kW", "methods_and_checks": ["Each value is from VASP's force constants in that method, our T-matrix for one defect, and phono3py's Boltzmann equation, with our own sum over the three lowest branches. HSE06 and PBEsol take part of their force constants from r²SCAN, so the three aren't independent. Scattering by free carriers is left out, and for dopants that give them the measured added resistivity is typically four times r²SCAN's. For other impurities r²SCAN's is typically off by a factor of 1.6, either way. Both missed our pass mark of 1.5. Defects nearly always lower the conductivity, so the tally of signs says little here."], "members": [{"member": "a vacancy", "r²SCAN": 1.66, "HSE06": 1.5, "PBEsol": 1.46}, {"member": "N", "r²SCAN": 2.12, "HSE06": 1.97, "PBEsol": 2.67}, {"member": "P", "r²SCAN": 5.34}, {"member": "S", "r²SCAN": 1.96, "HSE06": 1.9, "PBEsol": 1.9}, {"member": "As", "r²SCAN": 6.26}], "agreement": {"all methods": {"on_each_member's_sign": {"agree": 3, "disagree": 0}, "on_each_pair's_order": {"agree": 3, "disagree": 0}}, "HSE06 against r²SCAN": {"on_each_member's_sign": {"agree": 3, "disagree": 0}, "on_each_pair's_order": {"agree": 3, "disagree": 0}, "mean_difference": -0.123, "mean_absolute_difference_as_percent_of_the_mean_size": 6.4, "mean_absolute_difference_in_changes_between_members_as_percent_of_their_mean_size": 21.7}, "PBEsol against r²SCAN": {"on_each_member's_sign": {"agree": 3, "disagree": 0}, "on_each_pair's_order": {"agree": 3, "disagree": 0}, "mean_difference": 0.0967, "mean_absolute_difference_as_percent_of_the_mean_size": 14.1, "mean_absolute_difference_in_changes_between_members_as_percent_of_their_mean_size": 163.0}}}, {"quantity": "the fall in the conductivity, as a mean over directions, at 300 K with 1e20 defects per cm³, in per cent", "methods_and_checks": ["Each value is from VASP's force constants in that method, our T-matrix for one defect, and phono3py's Boltzmann equation, with our own sum over the three lowest branches. HSE06 and PBEsol take part of their force constants from r²SCAN, so the three aren't independent. Scattering by free carriers is left out, and for dopants that give them the measured added resistivity is typically four times r²SCAN's. For other impurities r²SCAN's is typically off by a factor of 1.6, either way. Both missed our pass mark of 1.5. Defects nearly always lower the conductivity, so the tally of signs says little here."], "members": [{"member": "a vacancy", "r²SCAN": 36.6, "HSE06": 36.1, "PBEsol": 34.8}, {"member": "N", "r²SCAN": 42.4, "HSE06": 42.6, "PBEsol": 49.4}, {"member": "P", "r²SCAN": 65.0}, {"member": "S", "r²SCAN": 40.5, "HSE06": 41.8, "PBEsol": 41.0}, {"member": "As", "r²SCAN": 68.5}], "agreement": {"margin": 1.0, "all methods": {"on_each_member's_sign": {"agree": 3, "disagree": 0}, "on_each_pair's_order": {"agree": 2, "disagree": 0, "too_close_to_tell": 1}}, "HSE06 against r²SCAN": {"on_each_member's_sign": {"agree": 3, "disagree": 0}, "on_each_pair's_order": {"agree": 2, "disagree": 0, "too_close_to_tell": 1}, "mean_difference": 0.333, "mean_absolute_difference_as_percent_of_the_mean_size": 1.7, "mean_absolute_difference_in_changes_between_members_as_percent_of_their_mean_size": 31.0}, "PBEsol against r²SCAN": {"on_each_member's_sign": {"agree": 3, "disagree": 0}, "on_each_pair's_order": {"agree": 3, "disagree": 0}, "mean_difference": 1.9, "mean_absolute_difference_as_percent_of_the_mean_size": 7.8, "mean_absolute_difference_in_changes_between_members_as_percent_of_their_mean_size": 151.7}}}, {"quantity": "the guest's mean stiffness against being moved alone, as a change in per cent from that of the atom that it replaces", "methods_and_checks": ["Each value is from VASP's force constants in that method, our T-matrix for one defect, and phono3py's Boltzmann equation, with our own sum over the three lowest branches. HSE06 and PBEsol take part of their force constants from r²SCAN, so the three aren't independent. Scattering by free carriers is left out, and for dopants that give them the measured added resistivity is typically four times r²SCAN's. For other impurities r²SCAN's is typically off by a factor of 1.6, either way. Both missed our pass mark of 1.5."], "members": [{"member": "N", "r²SCAN": -4.0, "HSE06": -6.0, "PBEsol": -7.0}, {"member": "P", "r²SCAN": 10.0}, {"member": "S", "r²SCAN": 28.0, "HSE06": 25.0, "PBEsol": 24.0}, {"member": "As", "r²SCAN": 14.0}], "agreement": {"margin": 2.0, "all methods": {"on_each_member's_sign": {"agree": 2, "disagree": 0}, "on_each_pair's_order": {"agree": 1, "disagree": 0}}, "HSE06 against r²SCAN": {"on_each_member's_sign": {"agree": 2, "disagree": 0}, "on_each_pair's_order": {"agree": 1, "disagree": 0}, "mean_difference": -2.5, "mean_absolute_difference_as_percent_of_the_mean_size": 15.6, "mean_absolute_difference_in_changes_between_members_as_percent_of_their_mean_size": 3.1}, "PBEsol against r²SCAN": {"on_each_member's_sign": {"agree": 2, "disagree": 0}, "on_each_pair's_order": {"agree": 1, "disagree": 0}, "mean_difference": -3.5, "mean_absolute_difference_as_percent_of_the_mean_size": 21.9, "mean_absolute_difference_in_changes_between_members_as_percent_of_their_mean_size": 3.1}}}]}